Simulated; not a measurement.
{"formula": "ZnBeTe2", "space_group": "I-42d", "property": "Seebeck coefficient against doping and temperature", "of": {"carriers": "holes"}, "method": {"name": "Boltzmann equation at a constant relaxation time, on r²SCAN's bands with spin–orbit coupling and without rVV10", "program": "The DFT code and BoltzTraP2 26.3.1", "known_error": "In our only tests with gaps over 1 eV in r²SCAN, on three oxides and TiCoSb, whose gaps reach 2.2 eV, it fell short of all 14 measured coefficients, typically by a third."}, "notes": ["BoltzTraP2 interpolated the bands from 218 k-points that symmetry leaves distinct, and misses further points near the edges by about 2 meV.", "Each mass is that of one parabolic band with as many holes and the same conductivity or Seebeck coefficient.", "The values without an axis are for grains of all orientations side by side.", "While one sign of carrier conducts, the coefficient depends on how the relaxation time changes with energy, and not on its length. The second set of values has scattering in proportion to the density of states, which in doped crystals missed measurements by more, nearly always falling short, and sometimes had the wrong sign.", "The highest power factor is sought among the dopings of 10¹⁷ to 10²¹ per cm³ that give the coefficient the carriers' own sign, and leave the Fermi level within 0.5 eV of the gap.", "Doping only moves the Fermi level in the static crystal's bands, which is crude at 10²¹ per cm³. Phonon drag and polarons are left out, and whether the crystal can be so doped or so heated isn't calculated.", "The remaining notes are on the crystal's structure and ground state.", "The gap in r²SCAN+rVV10 is typically 20 to 30% too narrow, by our tests.", "With spin–orbit coupling a gap in r²SCAN+rVV10 is usually too narrow, so it needn't be nearer the real one than the gap without."], "values": {"net_doping_per_cm3": [1e+18, 1e+19, 1e+20, 1e+21], "seebeck_coefficient_microvolt_per_K": {"300 K": [448, 254, 95, 29], "600 K": [543, 347, 166, 58], "900 K": [604, 407, 219, 85]}, "seebeck_coefficient_with_scattering_by_density_of_states_microvolt_per_K": {"300 K": [392, 203, 58, 9], "600 K": [484, 288, 112, 20], "900 K": [538, 341, 155, 33]}, "seebeck_coefficient_by_axis_microvolt_per_K": {"a": {"300 K": [448, 254, 95, 30], "600 K": [543, 347, 166, 58], "900 K": [604, 407, 219, 85]}, "c": {"300 K": [447, 254, 95, 29], "600 K": [543, 347, 166, 58], "900 K": [604, 407, 219, 86]}}, "conductivity_over_relaxation_time_1e18_per_ohm_m_s": {"300 K": [0.065, 0.64, 6.0, 45], "600 K": [0.06, 0.6, 5.7, 45], "900 K": [0.055, 0.55, 5.3, 44]}, "conductivity_over_relaxation_time_by_axis_1e18_per_ohm_m_s": {"a": {"300 K": [0.065, 0.64, 6.0, 45], "600 K": [0.06, 0.59, 5.7, 45], "900 K": [0.055, 0.55, 5.3, 43]}, "c": {"300 K": [0.065, 0.65, 6.0, 45], "600 K": [0.06, 0.6, 5.7, 44], "900 K": [0.056, 0.56, 5.4, 44]}}, "fermi_level_below_the_valence_band_top_eV": {"300 K": [-0.07, 0.0, 0.1, 0.4], "600 K": [-0.2, -0.07, 0.08, 0.39], "900 K": [-0.35, -0.17, 0.04, 0.38]}, "conductivity_mass_in_electron_masses": {"300 K": [0.44, 0.44, 0.47, 0.62], "600 K": [0.47, 0.47, 0.5, 0.63], "900 K": [0.51, 0.51, 0.53, 0.65]}, "seebeck_mass_in_electron_masses": {"300 K": [0.7, 0.7, 0.73, 0.98], "600 K": [0.74, 0.74, 0.76, 0.98], "900 K": [0.78, 0.79, 0.81, 1.0]}, "highest_power_factor_over_relaxation_time_1e10_W_per_m_K2_s": {"300 K": 5.7, "600 K": 16, "900 K": 32}, "doping_at_that_power_factor_per_cm3": {"300 K": 5e+19, "600 K": 2e+20, "900 K": 6e+20}, "seebeck_coefficient_at_that_power_factor_microvolt_per_K": {"300 K": 130, "600 K": 123, "900 K": 107}, "gap_of_these_bands_eV": 2.07}, "structure": {"cell": {"a": 5.872, "c": 11.636}, "sites": [["Zn", "4a", 0, 0, 0], ["Be", "4b", 0, 0, 0.5], ["Te", "8d", 0.276, 0.25, 0.125]], "relaxed_in": "r²SCAN+rVV10", "starting_structure": "a calculated one from the Alexandria database"}, "ground_state": {"method": "r²SCAN+rVV10", "program": "dft", "energy_above_hull_meV_per_atom": 6, "magnetic_order": "none"}, "notes_on_the_results": {"notes": ["The bands have a gap of 2.07 eV, against a gap of 2.36 eV without spin–orbit coupling.", "Within 0.3 eV of their top, the valence bands have maxima at Γ (one valley, shared by 2 bands)."]}, "run_times": {"this_property": ["r²SCAN single point, 2 runs (8 atoms): 6 s (75 k-points) and 9 s (200 k-points) on 4 vCPUs (AMD EPYC).", "r²SCAN single point with band energies, 5 runs (8 atoms, 75 k-points): from 5 s (bands at 6 k-points) to 15 s (bands at 50 k-points) on 4 vCPUs (AMD EPYC), summing to 42 s.", "r²SCAN+SOC single point with band energies, 4 runs (8 atoms, 75 k-points): from 9 s (bands at 12 k-points) to 30 s (bands at 102 k-points) on 16 vCPUs (AMD EPYC), summing to 79 s.", "BoltzTraP2, band interpolation and Boltzmann transport (8 atoms, 18 bands, 218 irreducible k-points): 13 s on 4 vCPUs (AMD EPYC).", "BoltzTraP2, band interpolation and search for valleys (8 atoms, 18 bands, 218 irreducible k-points): 12 s on 4 vCPUs (AMD EPYC).", "Together these used 27 vCPU-minutes."]}}